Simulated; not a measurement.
{"title": "Selective deposition: the packing of a layer of FC₆H₄NH₂ [4-fluoroaniline] on amorphous HfO₂ with 6.7 OH per nm²", "series": [{"series": "Selective deposition: a layer of FC₆H₄NH₂ [4-fluoroaniline] on each surface", "what_changes": "the surface"}, {"series": "Selective deposition: a layer of each inhibitor on amorphous HfO₂ with 6.7 OH per nm²", "what_changes": "the inhibitor"}], "layer": "a layer of C₆H₅NF from FC₆H₄NH₂, held by N–Hf bonds, in place of some of the face's OH", "equation": "FC₆H₄NH₂ + OH* → C₆H₅NF* + H₂O", "notation": "A star marks what is bound to the surface.", "method": {"slab": "The slab was cut from a glass that the learned potential PET-MAD-S 1.6 quenched from the melt, and that r²SCAN+rVV10 relaxed to zero stress. Its lower part is held, and carries three split water molecules. That potential placed the water, and annealed the slab, and r²SCAN+rVV10 then chose among several forms. For this record DFT relaxed all but the 49 held atoms of the slab's 105 (Hf₂₈H₁₄O₆₃), in a periodic cell of 11.05 by 10.82 Å at 92° (1.19 nm²) that is 32.5 Å high.", "dft": "Plane-wave PAW DFT in our DFT code, with a cutoff of 570 eV (around which the plane waves fade out), the Γ point alone, Gaussian smearing of 0.01 eV and a dipole correction. Each gas is one molecule in a box, at the same cutoff. Structures were converged on r²SCAN+rVV10's own forces, nearly always to 0.04 eV/Å, and to 0.1 unless a doubt says otherwise, by our optimiser, in which a learned potential only chooses the next point. Each energy is then a single point with a search for lower electronic states, magnetic ones included. The values in HSE06-D3(BJ), optB88-vdW, rev-vdW-DF2 and ωB97M-V are such single points on r²SCAN+rVV10's structures, and not those methods' own minima or saddles. VASP 6.6.1 repeated r²SCAN+rVV10's single points, with its own PAW datasets and a cutoff of 600 eV.", "form": "Its form is the product of a first reaction on the clean face: condensation of its N–H with the face's O–H group. Our rule on r²SCAN+rVV10's rates picked it as the likeliest to last, of the forms that were calculated.", "search": "Molecules were added one at a time, from 405 starts in all, which the potential PET-MAD (PET-MAD-S 1.6, learned from r²SCAN without spin), with D3(BJ) added, relaxed and ranked. In that search each took the lowest site that was left, and the earlier ones kept theirs, though DFT may have preferred other sites at each coverage. The best were also annealed from 450 K with a second learned potential. At each listed coverage DFT took a few steps from the best few of each search, and relaxed the lowest. A lower packing may exist."}, "known_errors": ["This method's transition states missed our check against measurements: r²SCAN+rVV10 put 18 of 19, mostly of small molecules on silicon and metals, lower against the gas than experiments do, and was off by 0.38 eV on average (76% of their mean size, or 3.7 decades in a rate at 250 °C), and rev-vdW-DF2 by 0.30 eV (59%). A second check judged r²SCAN+rVV10's mean errors by pass marks that we fixed beforehand. Its measurements are mostly of small molecules, and its desorptions mostly of weakly bound ones, near 200 K. The 55 free-energy barriers to desorption from metals were 22% off, mostly too high, which passes, but is no better than guessing one value for all (rev-vdW-DF2 was 30% off, mostly too low, and misses). Without Au and Ag r²SCAN+rVV10's error is 32%, which would miss. The 31 on bare oxides and graphite were 18% off, which passes (rev-vdW-DF2 was 29% off, and misses). The 20 prefactors of desorption were 1.5 decades off, mostly too high, which only just passes, but is no better than guessing one value for all. The 16 free-energy barriers to a first reaction on metals were 26% off, mostly too low, which misses (rev-vdW-DF2 was 26% off, mostly too low, and misses). The 14 free-energy barriers to a layer's decomposition on metals were 51% off, mostly too high, which misses, and is no better than guessing one value for all (rev-vdW-DF2 was 50% off, and misses). The worst was four times too high, in a perfect layer that left its fragments no free site, and 3 more layers gave no value. The 10 chances that a precursor reacts at a collision were 4.2 decades off, too high in 8, which misses, and is no better than guessing one value for all (rev-vdW-DF2 was 4.0 decades off, too high in 8, and misses). About half of those references are our estimates from the dose that saturates a face, whereas the calculation is for its best site. The 12 chances that H₂ or CH₄ reacts at a collision with a metal were 1.6 decades off, too high in 12, which passes (rev-vdW-DF2 was 1.0 decades off, too high in 10, and passes). The 43 full layers' densities were 27% off, which misses. On metals the outcome was right for 42 of 43 molecules that react on heating, and 18 of 27 that leave whole, which misses. Another 5 of its slowest cases hadn't ended. No rate was checked for a precursor of Mo, Ru or Hf, on a native oxide, or for any precursor on a layer.", "Of 30 random early layers that were searched again, twice as hard and from another seed, 28 (nine on conductors) were compared in r²SCAN+rVV10, as the other two had since been given another form. The full layer's count changed in 10 (36%), by one molecule in seven and by two in three, so its density is rough. At the same coverage the mean energy of adding moved by 0.05 eV on average (4% of its mean size), either way. The first molecule's moved by over 0.1 eV in five, and by 0.69 eV (32%) at most.", "This is one patch of 1.2 nm² of one glass, whose sites differ from each other and from other patches'.", "Every molecule takes one form, that of the first on the clean face, and counts only if it lies about as close to the face as that. Later reactions, such as further bonds to the face or cross-links, are left out, as are the barriers to adding each molecule. The cell holds a whole number of molecules, so the density comes in steps of 0.84 per nm². A real layer has disorder and gaps that so small a cell can't show.", "Energies are electronic ones, extrapolated to no smearing, with no zero-point, thermal or entropy terms and no spin–orbit coupling. They hold for this slab and coverage, and the slab's size wasn't varied for this case.", "These are calculated steps on ideal slabs, and no forecast of whether or where a film grows, even where the methods agree. A rule that we built on such steps called 22 of 50 published cases of selective deposition rightly (44%), where always saying “no selectivity” gets 25."], "coverages": {"about": "An energy of adding is the equation's, for each molecule that was added since the row before, and is negative where that is favourable. Heights are those of each molecule's top atom above the clean face's four highest heavy atoms. The hidden share and the widest opening (a circle's diameter) are of the molecules' van der Waals spheres, seen from straight above. The spacing is the mean distance to the nearest molecule's foot. Charges are Bader's, for each molecule's largest fragment. All but the energies are r²SCAN+rVV10's.", "in_order": [{"molecules": 0, "per_nm2": 0.0, "protons_on_the_face": {"O–H": 8}, "dipole_e_Å": 0.45, "levels_from_the_vacuum_eV": {"highest_filled": -5.68, "lowest_empty": -1.4}}, {"molecules": 1, "per_nm2": 0.8, "energy_of_adding_eV": {"r²SCAN+rVV10": 0.23, "rev-vdW-DF2": 0.34, "optB88-vdW": 0.24, "HSE06-D3(BJ)": 0.04, "ωB97M-V": 0.19, "r²SCAN+rVV10 in VASP": 0.22}, "bonds_to_the_face": {"N–Hf": {"for_each_molecule": 1.0, "mean_Å": 2.11}}, "hydrogen_bonds": {"its N–H to the face's O": {"for_each_molecule": 1.0, "mean_Å": 2.09}}, "heights_Å": [3.0], "spacing_Å": 10.8, "hidden_share": 0.29, "widest_opening_Å": 7.8, "charge_e": -0.66, "protons_on_the_face": {"O–H": 7}, "dipole_e_Å": 0.26, "levels_from_the_vacuum_eV": {"highest_filled": -4.92, "lowest_empty": -1.67}}, {"molecules": 2, "per_nm2": 1.7, "bonds_to_the_face": {"N–Hf": {"for_each_molecule": 1.5, "mean_Å": 2.23}}, "hydrogen_bonds": {"its N–H to the face's O": {"for_each_molecule": 0.5, "mean_Å": 2.06}}, "heights_Å": [3.1, 4.0], "spacing_Å": 4.9, "hidden_share": 0.48, "widest_opening_Å": 5.7, "charge_e": -0.66, "protons_on_the_face": {"O–H": 6}, "dipole_e_Å": 0.14, "levels_from_the_vacuum_eV": {"highest_filled": -4.97, "lowest_empty": -1.86}}, {"molecules": 3, "per_nm2": 2.5, "bonds_to_the_face": {"N–Hf": {"for_each_molecule": 1.3, "mean_Å": 2.36}, "C–Hf": {"for_each_molecule": 0.3, "mean_Å": 2.85}}, "hydrogen_bonds": {"its N–H to the face's O": {"for_each_molecule": 0.3, "mean_Å": 2.19}}, "formulas_after_protons_moved": {"C₆H₅NF": 2, "C₆H₆NF": 1}, "heights_Å": [2.5, 3.4, 4.0], "spacing_Å": 4.0, "hidden_share": 0.81, "widest_opening_Å": 2.8, "charge_e": -0.44, "protons_on_the_face": {"O–H": 4}, "dipole_e_Å": 0.22, "levels_from_the_vacuum_eV": {"highest_filled": -5.16, "lowest_empty": -2.4}}, {"molecules": 4, "per_nm2": 3.3, "is": "the full layer", "bonds_to_the_face": {"N–Hf": {"for_each_molecule": 1.5, "mean_Å": 2.36}, "C–Hf": {"for_each_molecule": 0.2, "mean_Å": 2.8}}, "hydrogen_bonds": {"its N–H to the face's O": {"for_each_molecule": 0.5, "mean_Å": 2.24}}, "formulas_after_protons_moved": {"C₆H₅NF": 3, "C₆H₆NF": 1}, "heights_Å": [2.5, 3.2, 3.9, 5.1], "spacing_Å": 4.0, "hidden_share": 0.91, "widest_opening_Å": 1.5, "charge_e": -0.49, "protons_on_the_face": {"O–H": 3}, "dipole_e_Å": 0.01, "levels_from_the_vacuum_eV": {"highest_filled": -5.16, "lowest_empty": -2.65}}, {"molecules": 5, "per_nm2": 4.2, "is": "one more than the full layer", "bonds_to_the_face": {"N–Hf": {"for_each_molecule": 1.6, "mean_Å": 2.35}}, "hydrogen_bonds": {"its N–H to the face's O": {"for_each_molecule": 0.2, "mean_Å": 2.29}}, "formulas_after_protons_moved": {"C₆H₅NF": 4, "C₆H₆NF": 1}, "heights_Å": [3.4, 3.8, 3.9, 4.2, 6.3], "spacing_Å": 3.2, "hidden_share": 0.97, "widest_opening_Å": 0.6, "charge_e": -0.53, "protons_on_the_face": {"O–H": 2}, "dipole_e_Å": -0.31, "levels_from_the_vacuum_eV": {"highest_filled": -5.4, "lowest_empty": -2.86}}]}, "full_layer": {"criterion": "By our own criterion the layer is full once further molecules would each gain over 0.5 eV less than the first, on average. That is the least limit that we use.", "molecules": 4, "per_nm2": 3.3, "count_by_each_method_among_the_listed_coverages": {"r²SCAN+rVV10": 4, "rev-vdW-DF2": 5, "optB88-vdW": 5, "HSE06-D3(BJ)": 4, "ωB97M-V": 5}}, "values": [{"quantity": "the energy of adding the first molecule", "eV": {"r²SCAN+rVV10": 0.23, "rev-vdW-DF2": 0.34, "optB88-vdW": 0.24, "HSE06-D3(BJ)": 0.04, "ωB97M-V": 0.19, "r²SCAN+rVV10 in VASP": 0.22}, "agreement": "The slab's 5 methods with dispersion agree on the sign, and span 0.30 eV, or 130% of r²SCAN+rVV10's value."}, {"quantity": "the mean energy of adding a molecule, up to the full layer", "eV": {"r²SCAN+rVV10": 0.17, "rev-vdW-DF2": 0.21, "optB88-vdW": 0.05, "HSE06-D3(BJ)": -0.01, "ωB97M-V": 0.07, "r²SCAN+rVV10 in VASP": 0.17}, "agreement": "The slab's 5 methods with dispersion lie on both sides of zero, and span 0.22 eV, or 129% of r²SCAN+rVV10's value."}], "structure": {"about": "The full layer as r²SCAN+rVV10 relaxed it, in Å, without the hydrogens on carbon. The vacuum lies along +z.", "cell_in_the_plane": [[11.05, 0.0], [-0.3, 10.82]], "molecules": ["N 4.05 4.96 18.98; C 4.29 3.97 19.93; C 5.52 3.31 20.01; C 5.74 2.32 20.96; C 4.73 1.99 21.84; F 4.95 1.01 22.76; C 3.50 2.62 21.80; C 3.29 3.60 20.84; H 3.22 5.48 19.26", "N 3.23 0.11 16.91; C 3.58 -0.57 18.08; C 4.42 -1.70 18.05; C 4.77 -2.37 19.23; C 4.28 -1.91 20.44; F 4.61 -2.57 21.56; C 3.46 -0.80 20.51; C 3.12 -0.14 19.34; H 2.42 0.68 17.11", "N 7.74 7.62 17.64; C 8.95 7.37 18.35; C 9.15 6.14 18.97; C 10.36 5.85 19.58; C 11.36 6.81 19.54; F 12.55 6.53 20.13; C 11.19 8.04 18.94; C 9.97 8.32 18.34; H 7.57 8.61 17.54", "N 6.58 0.29 17.01; C 7.58 0.78 17.88; C 8.38 1.88 17.49; C 9.47 2.29 18.26; C 9.76 1.61 19.42; F 10.82 2.00 20.16; C 8.98 0.55 19.86; C 7.90 0.14 19.09; H 6.15 -0.52 17.43"], "atoms_of_the_face_that_they_are_bonded_to": "Hf 4.32 5.05 16.87; Hf 2.25 10.07 14.77; Hf 7.46 6.62 15.33; Hf 7.84 0.21 15.14; Hf 4.72 1.63 15.94; H 6.94 7.19 18.08"}, "run_times": ["search for a layer's packing with the learned potential PET-MAD and D3(BJ), 7 runs (118 to 196 atoms): 418 to 912 s each on 32 vCPUs (AMD EPYC).", "r²SCAN+rVV10 relaxation in our DFT code, with the learned potential PET-MAD choosing the steps, 3 runs (105 to 138 atoms): 37 to 245 s each on 16 vCPUs (AMD EPYC, Intel Xeon).", "r²SCAN+rVV10 single point in our DFT code, with a search for lower electronic states, 9 runs (105 to 171 atoms): 149 to 1,137 s each on 16 vCPUs (AMD EPYC, Intel Xeon).", "anneals by molecular dynamics, and relaxations with a learned potential, and not DFT, 6 runs (116 to 171 atoms): 96 to 160 s each on one shared H100.", "r²SCAN+rVV10 start of a relaxation in our DFT code, with the learned potential PET-MAD choosing the steps, 30 runs (116 to 171 atoms): 52 to 432 s each on 16 vCPUs (AMD EPYC, Intel Xeon).", "r²SCAN+rVV10 relaxation of a molecule in our DFT code, with the learned potential PET-MAD choosing the steps, 2 runs (3 to 14 atoms): 92 to 237 s each on 8 vCPUs (Intel Xeon).", "r²SCAN+rVV10 single point of a molecule in our DFT code, with a search for lower electronic states, 2 runs (3 to 14 atoms): 117 to 164 s each on 8 vCPUs (Intel Xeon).", "search for a layer's weakest molecule with the learned potential PET-MAD and D3(BJ) (157 atoms): 151 s on 16 vCPUs (AMD EPYC).", "rev-vdW-DF2 single point in our DFT code, with a search for lower electronic states, 6 runs (105 to 160 atoms): 100 to 244 s each on 16 vCPUs (AMD EPYC, Intel Xeon).", "optB88-vdW single point in our DFT code, with a search for lower electronic states, 6 runs (105 to 160 atoms): 84 to 283 s each on 16 vCPUs (AMD EPYC, Intel Xeon).", "HSE06-D3(BJ) single point in our DFT code, with a search for lower electronic states (105 atoms): 29 s on one H200.", "ωB97M-V single point in our DFT code, with a search for lower electronic states (105 atoms): 53 s on one H200.", "HSE06-D3(BJ) single point in our DFT code, with a search for lower electronic states, 5 runs (116 to 160 atoms): 579 to 1,905 s each on 16 vCPUs (AMD EPYC, Intel Xeon).", "ωB97M-V single point in our DFT code, with a search for lower electronic states, 5 runs (116 to 160 atoms): 2,081 to 3,470 s each on 16 vCPUs (AMD EPYC, Intel Xeon).", "rev-vdW-DF2 single point of a molecule in our DFT code, with a search for lower electronic states, 2 runs (3 to 14 atoms): 41 to 87 s each on 8 vCPUs (Intel Xeon).", "optB88-vdW single point of a molecule in our DFT code, with a search for lower electronic states, 2 runs (3 to 14 atoms): 72 to 93 s each on 8 vCPUs (Intel Xeon).", "HSE06-D3(BJ) single point of a molecule in our DFT code, with a search for lower electronic states, 2 runs (3 to 14 atoms): 71 to 113 s each on 8 vCPUs (Intel Xeon).", "ωB97M-V single point of a molecule in our DFT code, with a search for lower electronic states, 2 runs (3 to 14 atoms): 142 to 200 s each on 8 vCPUs (Intel Xeon)."]}